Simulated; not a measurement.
{"formula": "Cs3Fe2S4", "space_group": "Pnma", "property": "band gap", "method": {"name": "HSE06, without phonons or spin–orbit coupling", "program": "dft", "known_error": "In our tests on 44 magnetic insulators of 3d metals, HSE06 missed the measured gap, mostly an edge of absorption, by 0.7 eV on average, and was usually too wide."}, "notes": ["HSE06 can open a false gap in a magnetic chalcogenide, pnictide or intermetallic compound of V, Cr, Fe, Co or Ni that is really a metal, or make a real gap far too wide: in one of our tests three times the measured one.", "Excitations within a partly filled d shell can absorb light far below this gap.", "Coordinates of k are in the reciprocal axes of the conventional cell.", "The remaining notes are on the crystal's structure and ground state.", "r²SCAN+rVV10 can choose the wrong magnetic order, or give one to a crystal that really has none."], "values": {"band_gap_eV": 2.71, "gap_type": "indirect", "valence_top_at": "zone-boundary point k = (0.5, 0.5, 0.5)", "conduction_bottom_at": "Γ", "least_direct_gap_eV": 2.75, "least_direct_gap_at": "Γ"}, "structure": {"cell": {"a": 7.499, "b": 10.987, "c": 12.93}, "sites": [["Cs", "4c", 0.0113, 0.25, 0.0561], ["Cs", "8d", 0.1045, 0.0294, 0.7868], ["Fe", "8d", 0.0097, 0.6285, 0.5074], ["S", "4c", 0.0431, 0.25, 0.3498], ["S", "4c", 0.3981, 0.25, 0.8719], ["S", "8d", 0.2299, 0.0133, 0.5363]], "relaxed_in": "r²SCAN+rVV10", "starting_structure": "a calculated one from the Materials Project"}, "ground_state": {"method": "r²SCAN+rVV10", "program": "dft", "energy_above_hull_meV_per_atom": 0, "band_gap_eV": 1.47, "magnetic_order": "antiferromagnetic"}, "run_times": {"this_property": ["HSE06 single point with band energies (36 atoms, 4 k-points, bands at 7 k-points, spin-polarised): 90 s on 32 vCPUs (AMD EPYC)."]}}